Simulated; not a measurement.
{"formula": "NaZn2(SeO3)2(OH)", "space_group": "Pnma", "property": "spin–orbit splittings at the band edges", "method": {"name": "r²SCAN with spin–orbit coupling", "program": "dft", "known_error": "In our tests on 11 semiconductors with no atom heavier than tellurium, r²SCAN's split-off energies were typically 5% under the measured ones (in Carrier and Wei, arXiv:cond-mat/0403409), while its gaps are usually too narrow, and its spin splittings have had only one test against measurement (Sakano et al., arXiv:1205.3005)."}, "notes": ["The bands, and so the gap, were made self-consistent with spin–orbit coupling, with no atom moved.", "The crystal has an inversion, which with time reversal keeps every level twofold, so no band's spins are split.", "The remaining notes are on the crystal's structure and ground state.", "The gap in r²SCAN is typically 20 to 30% too narrow, by our tests."], "structure": {"cell": {"a": 13.287, "b": 6.055, "c": 8.333}, "sites": [["Na", "4c", 0.2494, 0.25, 0.1269], ["Zn", "4a", 0, 0, 0], ["Zn", "4c", 0.3877, 0.25, 0.7874], ["H", "4c", 0.3417, 0.25, 0.4707], ["Se", "4c", 0.0269, 0.25, 0.3822], ["Se", "4c", 0.1707, 0.25, 0.774], ["O", "4c", 0.1096, 0.25, 0.9578], ["O", "4c", 0.4013, 0.25, 0.5369], ["O", "4c", 0.4113, 0.25, 0.0314], ["O", "8d", 0.0174, 0.0304, 0.2532], ["O", "8d", 0.245, 0.5417, 0.302]], "relaxed_in": "r²SCAN", "starting_structure": "a measured one from the Crystallography Open Database"}, "values": {"r²SCAN_gap_without_the_coupling_eV": 4.56, "r²SCAN_gap_with_the_coupling_eV": 4.56, "valence_top_at": "Γ", "conduction_bottom_at": "Γ", "valence_spin_splitting_meV": 0, "valence_spin_splitting_coefficient_α_eV_Å": 0, "conduction_spin_splitting_meV": 0, "conduction_spin_splitting_coefficient_α_eV_Å": 0}, "ground_state": {"method": "r²SCAN", "program": "dft", "energy_above_hull_meV_per_atom": 0, "magnetic_order": "none"}, "notes_on_the_results": {"notes": ["Without the coupling, neither edge is a threefold level that lies clear of the other bands, so no split-off energy is given."]}, "run_times": {"this_property": ["r²SCAN+SOC single point with band energies (52 atoms, 18 k-points, with a search for the band edges over many further k-points): 55 s on 16 vCPUs (AMD EPYC)."]}}